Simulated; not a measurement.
{"formula": "WSi2", "space_group": "I4/mmm", "property": "the elastic constants, and the bulk, shear and Young's moduli, in a hybrid", "method": {"name": "small strains in a hybrid, starting from the crystal as relaxed in PBE0", "program": "dft", "run_in": "PBE0", "as_run": ["The DFT code strained the relaxed crystal in PBE0. Its stresses are corrected for a coarse k-mesh by runs of r²SCAN. r²SCAN has next to no gap there, so that correction is rough. With unscreened exchange a metal's shear constants may be further off."], "in_general": "The crystal is strained slightly along each independent direction, in the hybrid that relaxed it and its own magnetic order. Each cell's atoms are relaxed on a coarse k-mesh, and r²SCAN's change of stress on a fine one corrects for that, except in a magnetic or correlated insulator, or where a strain nearly closes r²SCAN's gap. The moduli are Hill's means at 0 K. The DFT code relaxes the crystal and each strained cell's atoms, and gives the stresses. Our own scripts combine them and fit the constants.", "caveats": ["Those differ slightly, which adds to the error of any difference between the runs, and can by itself fail a check."]}, "caution": "Some of these results are doubtful; see the notes after them.", "structure": {"cell": {"a": 3.204, "c": 7.798}, "sites": [["W", "2a", 0, 0, 0], ["Si", "4e", 0, 0, 0.335]], "relaxed_in": "PBE0", "starting_structure": "a measured one from the Crystallography Open Database"}, "values": {"bulk_modulus_in_GPa": 245, "shear_modulus_in_GPa": 219, "Young's_modulus_in_GPa": 506}, "notes_on_the_results": {"notes": ["The DFT code strained the relaxed crystal in PBE0. Its stresses are corrected for a coarse k-mesh by runs of r²SCAN. r²SCAN has next to no gap there, so that correction is rough. With unscreened exchange a metal's shear constants may be further off.", "Elastic constants in GPa (atoms relaxed under strains of about 2%, x along a and y in the plane of a and b): C₁₁ = 478, C₁₂ = 125, C₁₃ = 99.9, C₃₃ = 608, C₄₄ = 231, C₆₆ = 225.", "A polycrystal, by Hill's mean: bulk modulus 245 GPa, shear modulus 219 GPa, Young's modulus 506 GPa, Poisson's ratio 0.16.", "With 864 k-points on the coarse mesh in place of 512, the bulk and shear moduli are 245 and 218 GPa, and single strains' stiffnesses move by up to 3%.", "Held at the hybrid's lattice and not its own, and with its atoms relaxed, r²SCAN gives a bulk modulus of 241 GPa and a shear modulus of 211 GPa."], "on_the_method": {"caveats": ["With 864 k-points on the coarse mesh in place of 512, the bulk and shear moduli are 245 and 218 GPa, and single strains' stiffnesses move by up to 3%."]}}, "run_times": {"this_calculation": ["r²SCAN relaxation in a fixed cell for the elastic constants, 5 runs (3 atoms, 23×23×23 k-mesh, 3 steps): 7 to 48 s each on 16 vCPUs, summing to 2.2 min.", "PBE0 relaxation in a fixed cell for the elastic constants, 4 runs (3 atoms, 512 k-points): from 81 s to 30 min (both of those: 4 steps) on 16 vCPUs (Intel Xeon), summing to 36 min.", "r²SCAN single point for the elastic constants, 8 runs (3 atoms): from 9 s (512 k-points) to 12 s (864 k-points) on 4 vCPUs (Intel Xeon), summing to 80 s.", "r²SCAN single point for the elastic constants, 4 runs (3 atoms, 23×23×23 k-mesh): 5 to 14 s each on 16 vCPUs, summing to 38 s.", "PBE0 single point for the elastic constants, 4 runs (3 atoms, 864 k-points): 28 to 94 s each on 16 vCPUs, summing to 3.3 min.", "Together these used 11 vCPU-hours."]}}